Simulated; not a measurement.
{"defect": "a dangling bond on Ge, backed by three Ge", "passivant": "N in place of the Ge", "place": "1.0 Å into the Ge from interface 2, Ge(001) under SiO₂", "stack": "SiO₂ on Ge(001)", "series": ["one dangling bond's passivants (at H99, a dangling bond on Ge, backed by three Ge) in a stack of SiO₂ on Ge(001), by the passivant"], "model": "The clean cell has 201 atoms and is 11.4 × 11.4 Å in the plane. It repeats 17 Å of Ge and 12 Å of amorphous SiO₂, with no vacuum. In the plane the Ge has r²SCAN's lattice constant (a = 5.677 Å). The film is one small, fully bonded network of about 2.2 g/cm³, which stands in for the glass. The channel's atoms with one, two and three bonds to O number 2, 5 and 0 at interface 1, and 2, 6 and 0 at interface 2. The cell is one of 48 networks that were annealed by switching bonds under a model of springs, with four H atoms on chosen sorts of site. The learned potential PET-MAD relaxed the lowest, and r²SCAN chose among eight for a low energy, a clean gap, a small field in the channel and a usual density. The cell was aged until 47 anneals and pushes with PET-MAD proposed nothing that r²SCAN put 0.01 eV lower. r²SCAN then relaxed its atoms and its period. A real interface has many local structures, and this is only one.", "method": "Plane-wave PAW DFT in our DFT code, with waves that fade out about a cutoff of 510 eV and end at 561, the one k-point (¼, ¼, ¼) and 0.01 eV of Gaussian smearing. The meta-GGA r²SCAN and the screened hybrid HSE06 each relaxed all the atoms, at a fixed lattice. The learned potential PET-MAD, which knows no charge, relaxed 10 starts of the bare defect and 16 with the passivant, and proposed their forms. Rough neutral single points, and then the relaxed states' orbitals, suggested which charges could be stable with the Fermi level between about -1.6 and 2.5 eV on HSE06's scale below. No charge past ±4 was tried, nor past ±2 in a cell that differs from the clean one only by an O atom or an added H. r²SCAN relaxed the likeliest forms, and any that were built by rule, with the charge +1, 0 or −1 when bare and +1, 0, −1 or −2 with the passivant. HSE06 relaxed the lowest of them, and further starts. Each charge's lowest state was then solved again with a free spin and a search for lower electronic states. A charge counts only if it stays at the defect, and its periodic images are removed by this study's own solution of Komsa and Pasquarello's model for layered dielectrics. The single points are only of the charges that HSE06 holds. So small a cell can't show a shallow level. A layer's band edges are calculated apart, in the same functional on a k-mesh, and lined up by the potential at its inner atoms. They are the bulk material's, and lack a thin layer's confinement, though a monolayer's are those of the lone sheet. A crystal's have r²SCAN's shift from spin–orbit coupling, which nothing else has, and a glass's lie in the tails of its bands. No energy has vibrations or temperature.", "known_errors": "Against 10 measured activation energies of H₂'s reaction with dangling bonds and of the H's loss, with zero-point terms, HSE06 was 0.35 eV off on average (16% of their size). That missed our marks, but beat predicting no change between like cases. The others' mean misses were: HISS 0.36 eV (17%), r²SCAN 0.39 eV (18%). At the Si and Ge of a channel, its barriers counted from H₂ in the gas were on average 0.33 eV too low (21%), and its energies to free an H atom 0.48 eV too high (18%). Some of the measured barriers count from H₂ dissolved in the oxide, which could move that first error by 0.1 eV (6%) either way. Those are all in Si, SiGe, SiC or SiO₂, and no other material's, passivant's or step's energy was checked. r²SCAN's anharmonic X–H stretches were on average 2.6% from 12 measured ones, some of them on free surfaces. That failed our check, as it did no better between like cases than predicting no change. Against 10 measured levels of dangling bonds at Si and SiC under SiO₂, HSE06 was 0.58 eV off on average (28% of the gap). That failed our check, as it did no better between like cases than predicting no change. On Si its +1/0 levels were on average 0.31 eV too low (28%), and its 0/−1 levels 0.13 eV too high (12%). On SiC those of a C adatom over a second-layer C, which may not be the measured centre, were 2.01 eV too high (62%). Against 46 measured levels of main-group defects in bulk crystals, placed in the middle of such stacks' channels, HSE06 gave a value for 43, and was 0.13 eV off on average (7% of the gap). That missed our marks, but beat predicting no change between like cases. Against 24 measured levels of transition metals placed likewise, HSE06 was 0.18 eV off on average (13% of the gap). That passed our check. Against 9 measured levels in insulators, which are less surely assigned, HSE06 gave a value for 7, and was 0.54 eV off on average (8% of the insulator's calculated gap), mostly too low. That missed our marks, but beat predicting no change between like cases. Against 36 measured valence offsets at insulators, HSE06 was 0.73 eV off on average (36% of their size), mostly too low. That missed our marks, but beat predicting no change between like cases. HSE06's isotropic hyperfine couplings were a median of 22% from 9 measured ones. That missed our marks, but beat predicting no change between like cases. A 4×4 k-mesh moved r²SCAN's formation energies of seven defects by up to 0.03 eV (about 1%) in a stack on Si that is 12 Å wide, and a Si vacancy's by 0.18 eV (about 5%) in one of 11 Å. The search for forms had one round unless the method says two, and it can miss a lower one, above all in a glass. After one round, a harder search put some charge over 0.1 eV lower in r²SCAN in 18 of 70 random defects, by 0.55 eV on average (19% of those formation energies) and up to 1.3. After two, a third round did so in 8 of 50 others, by 0.47 eV on average (23% of those formation energies) and up to 1.0. A state with fewer than two unpaired electrons had our DFT code's light search for lower electronic states, and its standard one lowered none of 180 such states. In 139 defects, VASP's r²SCAN levels on the same structures differed by 0.02 eV on average (0.8% of the first layer's HSE06 gap). In 73 cases drawn at random, a wider search from another seed found a passivated form over 0.1 eV lower in r²SCAN for 21, by up to 3.44 eV (74% of its binding energy). In 69 cases, VASP's r²SCAN binding energy on the same structures differed by 0.03 eV on average (0.5%).", "notes": ["At a level outside the gap of Ge, one of the two charges would in time give its carrier to those bands. It stays at the defect here, since this thin cell's gap is wider or its own atoms hold it.", "With the passivant: In HSE06's charge −1 the unpaired carrier is diffuse, with 47% of its spin near the defect and at most 12% on any atom, and the level 0/−1 lies near or past a band edge. So that may be a shallow state which this small cell confines, and whose depth it can't give."], "conventions": "Edges, levels and orbitals count from each functional's own valence edge of Ge, where that layer comes nearest to the bare defect. A built-in field makes that edge vary with depth, which moves any energy that changes the charge. A binding energy is what it takes to remove the passivant, and a reaction energy is negative where passivation gives energy off. A solid element has its r²SCAN structure, a dense k-mesh, and no spin unless it's Cr, Mn, Fe, Co or Ni. An energy at an edge or at mid-gap has the Fermi level there in Ge, and each defect in its lowest held charge. Atoms keep their numbers in the clean stack, added ones follow those, and z runs across the layers. Each near atom is at its periodic image nearest the defect, so a bond may cross the cell's edge. An IAO charge is an atom's charge in our DFT code's intrinsic atomic orbitals.", "band_edges_eV": {"HSE06": {"Ge": {"valence": 0.0, "conduction": 0.67}, "amorphous SiO₂": {"valence": -3.76, "conduction": 3.71}}, "HISS": {"Ge": {"valence": 0.0, "conduction": 0.93}, "amorphous SiO₂": {"valence": -4.27, "conduction": 4.27}}, "TASK": {"Ge": {"valence": 0.0, "conduction": 0.73}, "amorphous SiO₂": {"valence": -3.4, "conduction": 5.09}}, "r²SCAN": {"Ge": {"valence": 0.0, "conduction": 0.26}, "amorphous SiO₂": {"valence": -3.08, "conduction": 3.28}}, "G₀W₀ from HSE06, in the bulk crystal, on HSE06's scale, with no like correction to the defect's levels": {"known_error": "G₀W₀'s edges aren't shown to be better than the hybrids'.", "Ge": {"valence": -0.51, "conduction": 0.27}}}, "reaction_energy_at_mid-gap_eV": {"exchanging atoms with N₂ molecules and Ge": {"HSE06": 1.09, "HISS": 1.14, "r²SCAN": 1.0}}, "effect on the gap of Ge": {"bare, it has the charge −1 across the gap, as a fixed charge or an ionised acceptor; with the passivant, it is neutral across the gap": ["HSE06", "r²SCAN"], "bare, it has the charge −1 across the gap, as a fixed charge or an ionised acceptor; with the passivant, it has a level in the gap that may be shallow, as in HSE06 its carrier is diffuse": ["TASK"], "bare, it has a deep level in the gap; with the passivant, it is neutral across the gap": ["HISS"]}, "lowest_held_charges_as_the_Fermi_level_rises_through_that_gap": {"bare": {"HSE06": ["−1"], "HISS": ["0", "−1"], "TASK": ["−1"], "r²SCAN": ["−1"]}, "passivated": {"HSE06": ["0"], "HISS": ["0"], "TASK": ["0", "−1"], "r²SCAN": ["0"]}}, "charge_transition_levels_eV": {"bare": {"+1/0": {"HSE06": -0.45, "HISS": -0.37, "TASK": -0.73}, "0/−1": {"HSE06": -0.07, "HISS": 0.2, "TASK": -0.19, "r²SCAN": -0.26}}, "passivated": {"0/−1": {"HSE06": 0.7, "HISS": 0.99, "TASK": 0.68}, "−1/−2": {"HSE06": 0.85, "HISS": 1.19, "TASK": 0.85}}}, "agreement_of_the_functionals": {"all_give_the_reaction_with_the_elements_one_sign": true}, "bare_at_mid-gap_in_HSE06": [{"charge": "−1", "net_spin_moment_mu_B": 0, "atoms": [{"atom": "Ge2", "bonds_angstrom": {"Ge12": 2.531, "Ge13": 2.533, "Ge1": 2.551}, "bond_angles_degrees": [88.8, 91.6, 94.1], "iao_charge": -0.04, "iao_charge_in_the_clean_stack": 0.09}], "largest_move_of_a_host_atom_angstrom": {"within 5 Å": 0.5, "beyond": 0.03}, "localised_orbitals": [{"eV": -0.39, "spin": "both", "filling": 1.0, "share_on_the_near_atoms": 0.62, "largest_shares": {"Ge2": 0.26, "Ge12": 0.09, "Ge1": 0.06, "Ge17": 0.05}}], "included_correction_for_periodic_images_eV": 0.03}], "passivated_in_HSE06": [{"charge": "0", "net_spin_moment_mu_B": 0, "atoms": [{"atom": "N202", "bonds_angstrom": {"Ge13": 1.925, "Ge1": 1.934, "Ge12": 1.944}, "bond_angles_degrees": [112.6, 116.8, 117.6], "iao_charge": -0.84}], "new_bonds_angstrom": {"Ge1–N202": 1.93, "Ge12–N202": 1.94, "Ge13–N202": 1.92}, "largest_move_of_a_host_atom_angstrom": {"within 5 Å": 0.45, "beyond": 0.24}, "included_correction_for_periodic_images_eV": 0.0, "near_atoms_angstrom": {"N202": [0.0, 0.0, 0.0], "Ge13": [1.66, -0.65, 0.71], "Ge1": [-1.29, -1.41, -0.29], "Ge12": [-0.68, 1.68, 0.7], "O191": [-1.51, -2.02, -1.98], "Ge17": [-2.18, 0.73, 2.33], "Ge18": [0.76, -2.16, 2.39], "Ge9": [-3.4, -0.6, 0.71], "Ge10": [-0.55, -3.47, 0.84], "Ge26": [-0.73, -0.71, 3.67], "Ge5": [3.1, -2.21, -0.6], "Ge3": [-2.24, 3.27, -0.54], "Ge21": [3.43, 0.71, 1.95], "Ge20": [0.7, 3.41, 2.0], "O156": [2.59, 0.55, -3.39], "O184": [2.17, -3.56, -1.25], "O155": [-3.54, 2.33, -1.26]}}, {"charge": "−1", "net_spin_moment_mu_B": 1, "atoms": [{"atom": "N202", "bonds_angstrom": {"Ge1": 1.917, "Ge13": 1.92, "Ge12": 1.959}, "bond_angles_degrees": [114.1, 115.2, 117.8], "iao_charge": -0.86}], "new_bonds_angstrom": {"Ge1–N202": 1.92, "Ge12–N202": 1.96, "Ge13–N202": 1.92}, "largest_move_of_a_host_atom_angstrom": {"within 5 Å": 0.51, "beyond": 0.2}, "hirshfeld_spins": {"Ge12": 0.12, "Ge13": 0.06, "Ge3": 0.06, "N202": 0.05}, "hyperfine_couplings_MHz": [{"atom": "Ge12", "isotope": "Ge-73", "isotropic": -182.4, "principal_values": [-187.4, -180.5, -179.3]}, {"atom": "N202", "isotope": "N-14", "isotropic": 114.0, "principal_values": [112.7, 113.8, 115.4]}, {"atom": "Ge13", "isotope": "Ge-73", "isotropic": -80.6, "principal_values": [-82.8, -79.8, -79.3]}, {"atom": "Ge11", "isotope": "Ge-73", "isotropic": -69.5, "principal_values": [-72.1, -68.9, -67.4]}], "localised_orbitals": [{"eV": 0.67, "spin": "up", "filling": 1.0, "share_on_the_near_atoms": 0.44, "largest_shares": {"Ge12": 0.1, "N202": 0.06, "Ge3": 0.05, "Ge13": 0.05}}], "included_correction_for_periodic_images_eV": 0.02}, {"charge": "−2", "net_spin_moment_mu_B": 0, "atoms": [{"atom": "N202", "bonds_angstrom": {"Ge1": 1.887, "Ge13": 1.905, "Ge12": 1.974}, "bond_angles_degrees": [110.1, 117.2, 120.9], "iao_charge": -0.88}], "new_bonds_angstrom": {"Ge1–N202": 1.89, "Ge12–N202": 1.97, "Ge13–N202": 1.91}, "largest_move_of_a_host_atom_angstrom": {"within 5 Å": 0.7, "beyond": 0.23}, "localised_orbitals": [{"eV": 0.78, "spin": "both", "filling": 1.0, "share_on_the_near_atoms": 0.45, "largest_shares": {"Ge12": 0.11, "Ge20": 0.06, "N202": 0.06, "Ge3": 0.06}}], "included_correction_for_periodic_images_eV": 0.04}], "charges_tried_and_not_held_with_the_passivant": {"HSE06": {"+1": "a hole lay in the stack's own filled states, wholly or in part"}, "r²SCAN": {"+1": "a hole lay in the stack's own filled states, wholly or in part", "−1": "an electron lay in the stack's own empty states, wholly or in part", "−2": "an electron lay in the stack's own empty states, wholly or in part"}}, "run_times": ["r²SCAN relaxation in our DFT code, 18 runs (200 to 201 atoms): 65 to 925 s each on 16 vCPUs (AMD EPYC, AMD EPYC 9755, Intel Xeon, Intel Xeon 6975P-C).", "search of the defect's forms with the learned potential PET-MAD, 2 runs (200 atoms): 149 to 159 s each on 16 vCPUs (AMD EPYC).", "r²SCAN single point with a search for lower states in our DFT code, 4 runs (200 to 201 atoms): 143 to 627 s each on 16 vCPUs (AMD EPYC, Intel Xeon, Intel Xeon 6975P-C, Intel Xeon Platinum 8488C).", "r²SCAN rough single points on the proposed forms in our DFT code, 3 runs (200 atoms): 51 to 263 s each on 16 vCPUs (AMD EPYC, Intel Xeon).", "HSE06 relaxation in our DFT code, 3 runs (200 to 201 atoms): 404 to 650 s each on 16 vCPUs (AMD EPYC, Intel Xeon).", "HSE06 single point with a search for lower states in our DFT code (201 atoms): 45 s on one H200.", "HSE06 relaxation in our DFT code, 3 runs (200 atoms): 464 to 1,067 s each on 32 vCPUs (AMD EPYC, Intel Xeon).", "HSE06 relaxation in our DFT code, 2 runs (200 atoms): 27 to 31 s each on one H100.", "HSE06 single point with a search for lower states in our DFT code, 3 runs (200 atoms): 42 to 44 s each on one H100.", "HISS single point with a search for lower states in our DFT code, 3 runs (200 atoms): 1,222 to 2,052 s each on 32 vCPUs (Intel Xeon).", "HISS single point with a search for lower states in our DFT code (201 atoms): 64 s on one H200.", "TASK single point with a search for lower states in our DFT code, 4 runs (200 to 201 atoms): 155 to 1,086 s each on 16 vCPUs (AMD EPYC, Intel Xeon).", "HSE06 single point with a search for lower states in our DFT code, 3 runs (200 atoms): 729 to 1,031 s each on 32 vCPUs (AMD EPYC).", "HISS single point with a search for lower states in our DFT code, 3 runs (200 atoms): 69 to 97 s each on one H100.", "TASK single point with a search for lower states in our DFT code, 3 runs (200 atoms): 15 to 19 s each on one H100."]}